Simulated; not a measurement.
{"property": "core-level binding energies and their shifts (XPS)", "surface": "hydroxylated monoclinic HfO₂(-111), with 2.3 terminal OH and 2.3 bridging OH per nm²", "species": "SiCl2 (silicon dichloride), adsorbed whole. 1 of its Cl is bonded to 1 Hf of the surface; its Si is bonded to 1 O of the surface.", "structure_from": "r²SCAN+rVV10 in our DFT code relaxed it, after a search with a learned potential. It's a structure in which the adsorbate stays whole, but not the lowest. In that functional it lies at -1.73 eV from the clean slab and the free adsorbate.", "series": ["Core levels after adsorption of SiCl2 on hydroxylated crystalline oxides, changing the oxide", "Core levels after adsorption of SiCl2 on the metals, nitrides and oxides that meet in selective deposition, changing the surface", "Core levels after adsorption of SiCl2 on monoclinic HfO₂(-111), changing how the surface is ended"], "slab": "The slab was cut from the bulk crystal, with 3 trilayers, of which the lowest is held. Water was split on it, at places that were sought with the learned potential PET-MAD and ranked in r²SCAN+rVV10. Its back has the same ending, which is held too. Here its cell has 12 H, 78 O, 36 Hf, Si and 2 Cl in all, on 1.31 nm², which makes 0.76 of the added species per nm². A terminal OH can lean over to bridge two Hf at almost no change of energy, so an adsorbate can move it. On the like face of ZrO₂ every OH is bridging.", "definition": "A binding energy is the energy that takes one electron out of that atom's core shell, with the other electrons relaxed and the nuclei held, as in the main line of an X-ray photoelectron spectrum (XPS). It counts from the clean face's vacuum level, with the substrate's own lines held where they are on the clean face, as spectra are aligned in practice. A measured spectrum counts from the sample's Fermi level, and so lies several eV lower, so it's the distances between the lines here, the substrate's included, that compare with one. A shift is this line less the other, so that a positive one is a higher binding energy. Its initial-state part is the change in the depth of the shell's Kohn–Sham level without a hole, and its final-state part is the rest, which is negative where the hole is better screened. Satellites, multiplets and vibrations are left out.", "method": "Plane-wave PAW DFT in VASP 6.6.1, in r²SCAN, HSE06 and PBEsol, all on that one structure, with a cutoff of 450 eV, real-space projectors, Gaussian smearing of 0.05 eV, the Γ point, and the Coulomb kernel cut off across the vacuum. The PAW files are H, O, Hf_sv_GW, Si_GW and Cl_GW. Each energy is the difference of two self-consistent total energies, with and without the hole (ΔSCF). The hole is spherical and has no spin, and the rest of the core is frozen. The runs have no spin. The electron leaves the slab. Our own classical correction turns the thin slab, with a hole in every cell, into a thick solid with one hole. It treats the hole as a charge in a layered dielectric (after Komsa and Pasquarello, Phys. Rev. Lett. 110, 095505, 2013), whose permittivity is the slab's own answer to a field in r²SCAN. With a hole the bands' fillings are held, with few or no empty bands, so VASP's warnings of too few bands and of their order are expected. The energy is minimised until a step gains under 3 meV, or for at most 16 steps (twice, if those still gain over 30), in PBEsol from the ground state's orbitals, and then in each other functional from the last one's. That aims at the state which grows out of the ground state, though where the hole pulls an empty level down, electrons can drift into it. Charges are Bader's, from critic2, and count the hole's own. They're only a rough guide to a shift, since a hole makes its atom's basin swell, and the border between two atoms of one element moves easily. So a species' gain of Bader electrons overstates what the hole draws from the slab, most of all where its atom is bonded to the surface. A bond here is a distance within about 0.4 Å of the sum of two covalent radii.", "scale": "The calculation gives only differences, so each functional is made to match one measured line of each element, which no shift depends on: Si 2p3/2 at 107.1 eV in SiH4 gas (our estimate from the 107.3 eV that Ozaki et al., 2016 give for Si 2p, which we take for the doublet's centre); Cl 2p3/2 at 207.39 eV in HCl gas (as given by Beach, 1985); Hf 4f7/2 at 14.2 eV from the Fermi level in hafnium (as given by the X-Ray Data Booklet), with HSE06 made to match r²SCAN on HfCl4 gas instead; O 1s at 539.9 eV in H2O gas (as given by Ozaki et al., 2016). ", "known_errors": "Our lab check was on OH, water and small molecules on oxides, half of them on TiO₂. r²SCAN missed 14 measured shifts between two lines of one element in one sample by 0.30 eV on average, or 11% of their mean size (HSE06 by 0.31 eV and PBEsol by 0.29 eV), and by 1.1 at most, and had the right sign in 14 of the 14 of 0.2 eV or more. It missed 4 distances between lines of unlike elements by 0.34 eV on average, or 0.16% (HSE06 by 0.26 eV and PBEsol by 0.53 eV), and by 0.5 at most. That met our own marks. It had no case like this one, with such a species on this sort of substrate, so these values' errors may be larger. A transition metal's own line in a compound is less sure: r²SCAN missed 6 measured shifts of Ti, Cr, Fe and Co between gases by 0.45 eV on average, or 18% (HSE06 by 0.30 eV). The scale of Hf is set in a metallic crystal, and carries over to other materials less well. On such scales r²SCAN's binding energies of gases were off from measurements by -0.1 to +0.1 eV for Sn, -1.2 to -0.3 eV for Ti, -1.1 to -0.3 eV for Cr, +0.3 to +0.4 eV for Fe and +0.2 to +0.9 eV for Co (at most 0.3%), and no other element was tested. A distance between such a line and another element's has that error too, and shifts between like compounds should be surer. On the molecules by which we chose the PAW files, r²SCAN's shifts differed on average from those of all-electron PySCF, whose whole core relaxes, by 0.18 eV for Si (7%; 6 molecules; 0.11 eV in the final-state part alone), 0.09 eV for Cl (3%; 7 molecules; 0.03 eV in the final-state part alone), 0.04 eV for Hf (2%; 3 molecules; 0.25 eV in the final-state part alone) and 0.03 eV for O (2%; 8 molecules; 0.05 eV in the final-state part alone). In tests on a few insulators and semiconductors, a line moved by 0.03 eV on average and 0.16 at most with the holes twice as far apart, at the same coverage (21 holes, in PBEsol); by 0.03 eV on average and 0.10 at most with a thicker slab (9 holes, in PBEsol); by 0.01 eV on average and 0.08 at most with a finer k-mesh (15 holes, in PBEsol); by 0.03 eV on average and 0.13 at most with a cutoff of 600 eV and exact projectors (9 holes, in r²SCAN). Between our thin slabs of one compound, the distance of the substrate's own lines from each other varies by up to about 0.4 eV (0.7 in SrTiO₃). No shift of a surface species from a free molecule was checked against measurements, and such a one also has the error of the face's vacuum level. The lines are for this coverage, and include the field of the species in the other cells. In three PBEsol tests outside metals, a quarter of the coverage moved a line by 0.14 to 0.37 eV, or 14 to 27% of the species' change to the vacuum level. A line also depends on its structure: bonds 0.02 Å shorter moved one molecule's Hf 4f by 0.22 eV.", "substrate": {"about": "Its own lines are of a hole on one atom near the clean slab's middle, which is only 5 Å under its outermost atoms, moved by their initial-state shifts to the mean of that element's atoms there.", "binding_energy_eV": {"Hf 4f7/2": {"r²SCAN": 21.33, "HSE06": 21.31, "PBEsol": 20.97}, "O 1s": {"r²SCAN": 535.2, "HSE06": 535.2, "PBEsol": 535.35}}, "standard_deviation_of_those_atoms'_levels_in_r²SCAN_eV": {"Hf": 0.05, "O": 0.21}, "electronic_permittivity_in_the_slab's_middle_in_r²SCAN": 4.5, "change_of_the_vacuum_level_from_the_clean_face's_in_r²SCAN_eV": 0.74}, "lines": [{"line": "Si 2p3/2", "atom": "Si1", "which_is": "Si in SiCl2, bonded to 2 Cl, and to O of the surface", "atoms_like_it_with_itself": 1, "bond_lengths_ang": {"Cl": [2.12, 2.4], "surface O": [1.79]}, "height_over_the_clean_face's_outermost_heavy_atom_ang": 1.4, "binding_energy_eV": {"r²SCAN": 106.68, "HSE06": 106.85, "PBEsol": 106.64}, "shifts": [{"from": "free SiCl2's Si bonded to 2 Cl", "eV": {"r²SCAN": -2.55, "HSE06": -2.58, "PBEsol": -2.59}, "initial-state_part_in_r²SCAN_eV": -1.18, "final-state_part_in_r²SCAN_eV": -1.37}], "in_r²SCAN": {"bader_charge_without_and_with_the_hole_e": [1.53, 1.55], "species'_gain_of_bader_electrons_with_the_hole": 0.31, "correction_for_the_hole's_images_already_included_eV": 2.79}}, {"line": "Cl 2p3/2", "atom": "Cl2", "which_is": "Cl in SiCl2, bonded to Si, and to Hf of the surface", "atoms_like_it_with_itself": 1, "bond_lengths_ang": {"Si": [2.4], "surface Hf": [2.68]}, "height_over_the_clean_face's_outermost_heavy_atom_ang": 1.0, "binding_energy_eV": {"r²SCAN": 203.58, "HSE06": 203.56, "PBEsol": 203.59}, "shifts": [{"from": "free SiCl2's Cl bonded to Si", "eV": {"r²SCAN": -2.55, "HSE06": -2.54, "PBEsol": -2.56}, "initial-state_part_in_r²SCAN_eV": -1.06, "final-state_part_in_r²SCAN_eV": -1.49}], "in_r²SCAN": {"bader_charge_without_and_with_the_hole_e": [-0.7, 0.0], "species'_gain_of_bader_electrons_with_the_hole": 0.18, "correction_for_the_hole's_images_already_included_eV": 2.7}}, {"line": "Cl 2p3/2", "atom": "Cl3", "which_is": "Cl in SiCl2, bonded to Si", "atoms_like_it_with_itself": 1, "bond_lengths_ang": {"Si": [2.12]}, "height_over_the_clean_face's_outermost_heavy_atom_ang": 3.1, "binding_energy_eV": {"r²SCAN": 203.76, "HSE06": 203.74, "PBEsol": 203.76}, "shifts": [{"from": "free SiCl2's Cl bonded to Si", "eV": {"r²SCAN": -2.37, "HSE06": -2.36, "PBEsol": -2.39}, "initial-state_part_in_r²SCAN_eV": -1.31, "final-state_part_in_r²SCAN_eV": -1.06}], "in_r²SCAN": {"bader_charge_without_and_with_the_hole_e": [-0.77, 0.01], "species'_gain_of_bader_electrons_with_the_hole": 0.14, "correction_for_the_hole's_images_already_included_eV": 2.93}}, {"line": "Hf 4f7/2", "atom": "Hf4", "which_is": "surface Hf bonded to 6 O, and to Cl of the species", "atoms_like_it_with_itself": 1, "bond_lengths_ang": {"O": [2.05, 2.08, 2.14, 2.16, 2.22, 2.24], "species Cl": [2.68]}, "height_over_the_clean_face's_outermost_heavy_atom_ang": -1.5, "doubt": "Its energy was slow to settle, probably as electrons drifted into a level that the hole pulls down. So every functional's value may include some or all of that transfer, and a measured line may be split, or lie higher. ", "binding_energy_eV": {"r²SCAN": 21.56, "HSE06": 21.57, "PBEsol": 21.18}, "shifts": [{"from": "the substrate's own line", "eV": {"r²SCAN": 0.23, "HSE06": 0.26, "PBEsol": 0.2}, "initial-state_part_in_r²SCAN_eV": 0.2, "final-state_part_in_r²SCAN_eV": 0.03}], "in_r²SCAN": {"bader_charge_without_and_with_the_hole_e": [2.66, 2.77], "correction_for_the_hole's_images_already_included_eV": 2.4}}, {"line": "O 1s", "atom": "O5", "which_is": "surface O bonded to H and Hf, and to Si of the species", "atoms_like_it_with_itself": 1, "bond_lengths_ang": {"H": [0.98], "Hf": [2.24], "species Si": [1.79]}, "height_over_the_clean_face's_outermost_heavy_atom_ang": 0.2, "binding_energy_eV": {"r²SCAN": 537.54, "HSE06": 537.52, "PBEsol": 537.48}, "shifts": [{"from": "the substrate's own line", "eV": {"r²SCAN": 2.33, "HSE06": 2.32, "PBEsol": 2.14}, "initial-state_part_in_r²SCAN_eV": 1.32, "final-state_part_in_r²SCAN_eV": 1.01}], "in_r²SCAN": {"bader_charge_without_and_with_the_hole_e": [-1.46, -0.94], "correction_for_the_hole's_images_already_included_eV": 2.62}}], "agreement_of_the_functionals": {"shifts_whose_sign_they_agree_on": 5, "shifts_whose_sign_they_disagree_on": 0, "their_mean_span": "0.07 eV, or 3% of the shifts' mean size"}, "clean_face's_top_atoms'_binding_energies_in_r²SCAN_eV": ["O bonded to H and Hf, 0.0 Å deep: 535.96", "Hf bonded to 7 O, 1.9 Å deep: 21.28", "Hf bonded to 7 O, 2.2 Å deep: 21.59", "O bonded to H and 2 Hf, 0.6 Å deep: 536.22", "O bonded to 3 Hf, 1.3 Å deep: 534.75", "O bonded to 3 Hf, 1.2 Å deep: 535.15", "Hf bonded to 6 O, 1.9 Å deep: 21.52", "O bonded to 4 Hf, 2.8 Å deep: 535.51", "O bonded to 3 Hf, 2.0 Å deep: 534.75", "O bonded to 3 Hf, 1.7 Å deep: 535.11", "O bonded to 3 Hf, 3.2 Å deep: 535.19"], "structure": {"about": "In Å, with z along the outward normal. The atoms with lines are numbered, and the rest of the species and the slab's nearest atoms follow.", "cell_ang": [[11.87, 0.0, 0.0], [-4.945, 11.033, 0.0], [0.0, 0.0, 24.0]], "atoms": ["Si1 0.00 0.00 0.00", "Cl2 2.30 0.56 -0.38", "Cl3 0.43 -1.24 1.66", "Hf4 3.17 0.60 -2.93", "O5 0.15 -1.29 -1.23", "H 1.05 -1.67 -1.12", "O 4.43 2.16 -3.32", "O 4.14 -0.37 -4.49", "O 4.92 -0.21 -2.02", "O 1.41 0.63 -4.19", "O 2.10 2.51 -2.61", "Hf 0.20 -0.96 -3.44", "O 2.20 -1.43 -2.80", "H -0.92 -3.33 -1.44", "H 5.42 0.50 -1.55", "O -1.78 -1.51 -3.23", "O -0.89 0.85 -3.15", "O -1.42 -3.94 -2.00", "O 0.57 -2.95 -4.05", "Hf 5.89 -1.22 -3.61", "Hf 3.34 4.00 -3.33", "Hf 0.32 2.47 -3.62"]}, "run_times": ["the ground state of a slab in VASP, in PBEsol and then r²SCAN and then HSE06, with its answer to a field (129 atoms): 3,968 s on 16 vCPUs (AMD EPYC).", "a core hole of a slab in VASP, in PBEsol and then r²SCAN and then HSE06, 5 runs (129 atoms): 1,878 to 2,661 s each on 16 vCPUs (AMD EPYC, Intel Xeon)."]}